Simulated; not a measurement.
{"formula": "CaSe", "space_group": "Fm-3m", "property": "the elastic constants, and the bulk, shear and Young's moduli", "method": {"name": "small strains, starting from the crystal as relaxed in optB88-vdW", "program": "VASP 6.6.1", "run_in": "optB88-vdW", "as_run": ["VASP strained the relaxed crystal, in optB88-vdW."], "in_general": "The cell is strained slightly along each independent direction, its atoms are relaxed, and the elastic constants are read from the stresses, in the ground state's own method and magnetic order. The moduli are Hill's means for a dense polycrystal at 0 K. They say how a perfect crystal gives at first, and nothing of when it yields or breaks. Our DFT code, VASP or ABINIT gives the forces and stresses, and our own scripts fit the constants to them. Outside our DFT code they also relax the atoms, and they correct VASP's stress for its cutoff."}, "notes": ["VASP strained the relaxed crystal, in optB88-vdW."], "values": {"bulk_modulus_in_GPa": 52, "shear_modulus_in_GPa": 35, "Young's_modulus_in_GPa": 86}, "structure": {"cell": {"a": 5.918}, "sites": [["Ca", "4a", 0, 0, 0], ["Se", "4b", 0.5, 0.5, 0.5]], "relaxed_in": "optB88-vdW", "starting_structure": "a measured one from the Crystallography Open Database"}, "notes_on_the_results": {"notes": ["Elastic constants in GPa (atoms relaxed under strains of about 1%): C₁₁ = 118, C₁₂ = 18.7, C₄₄ = 28.0.", "A polycrystal, by Hill's mean: bulk modulus 51.7 GPa, shear modulus 35.2 GPa, Young's modulus 86.1 GPa, Poisson's ratio 0.22."]}, "run_times": {"this_calculation": ["The learned potential PET-OMat, finite-difference Hessian to precondition DFT's relaxation, 2 runs (2 atoms): 1 s each on 4 vCPUs (AMD EPYC).", "VASP, optB88-vdW relaxation in a fixed cell for the elastic constants, 2 runs (2 atoms, 7×7×7 k-mesh, 1 step): 18 to 21 s each on 16 vCPUs (AMD EPYC).", "Together these used 11 vCPU-minutes."]}}